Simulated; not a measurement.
{"formula": "TiVMo", "space_group": "P3m1", "property": "magnetic ground state among collinear orders", "method": {"name": "r²SCAN", "program": "dft", "known_error": "On metals of V to Ni other than oxides and halides in our tests, it told rightly whether a magnet has a net moment or is an antiferromagnet in 82 of 96, made strong magnets' net moments 14% too large on average, and gave moments to 13 of 22 that have no magnetic order. Its competing phases and elements may have used any of our builds. Put on one zero, their energies agreed within 0.13 meV per atom in nine of ten, but about one magnetic run in fifty ended in another state."}, "notes": ["The moments are spins alone, and a site's is that within a sphere whose radius is about 0.4 of its atom's shortest bond.", "Moments that are too large can reverse the polarisation's sign, as they do in iron.", "In our tests r²SCAN made most magnetic metals' net moments too large, a few by over half. A weak moment can be several times too large, and even a large one may not be real."], "caution": "Some of these results are doubtful; see the notes after them.", "structure": {"cell": {"a": 4.338, "c": 2.789}, "sites": [["Ti", "1a", 0, 0, 0], ["V", "1b", "1/3", "2/3", 0.4065], ["Mo", "1c", "2/3", "1/3", 0.6826]], "relaxed_in": "r²SCAN", "starting_structure": "a calculated one from the Alexandria database"}, "values": {"magnetic_order": "ferromagnetic", "kind_of_order_is_decided_in_this_method": false, "net_moment_μB_per_formula_unit": 0.44, "magnetisation_T": 0.11, "site_moments_μB": {"Ti": -0.1, "V": 0.65, "Mo": -0.18}, "spin_polarisation_at_fermi_level_percent": -10, "list_of_orders": [{"order": "parallel spins", "energy_meV_per_magnetic_atom": 0}, {"order": "spins opposed in half of the V–V pairs at 2.78 Å", "energy_meV_per_magnetic_atom": 1.9}, {"order": "spins opposed in all of the Ti–Ti pairs at 2.78 Å and all of the V–V pairs at 2.78 Å (0.3 μB on Ti and 0.9 μB on V)", "energy_meV_per_magnetic_atom": 2.3}]}, "ground_state": {"method": "r²SCAN", "program": "dft", "energy_above_hull_meV_per_atom": 24}, "notes_on_the_results": {"notes": ["By their coarse meshes of k-points, the list's energies can be several meV off.", "The polarisation is averaged over about 0.1 eV, and is negative since it favours the minority spin.", "The magnetic order is undecided, since the lowest states are too close to rank with confidence. One of them has opposed spins and no net moment, and the values are for another.", "This is the lowest state found from seven collinear starts. The list's distances and energies, per V, are from rougher runs with fewer k-points, on the structure relaxed from parallel spins. With the two compared states relaxed and with the full k-points, the best other state of short period (spins opposed in all of the Ti–Ti pairs at 2.78 Å and all of V–V at 2.78 Å) lies 2.8 meV per V higher. An order that turns over less often, as with two layers up and two down, or unevenly, as with one spin in four, lies closer to parallel spins, at +1.9 meV per V in the rougher runs, but isn't counted as the best other state. The list leaves out the state without moments, which lies at +10.7."]}}